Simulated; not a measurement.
{"formula": "Hf4NiIr", "space_group": "I422", "property": "magnetic ground state among collinear orders", "method": {"name": "r²SCAN", "program": "dft", "known_error": "On metals of V to Ni other than oxides and halides in our tests, it told rightly whether a magnet has a net moment or is an antiferromagnet in 82 of 96, made strong magnets' net moments 14% too large on average, and gave moments to 13 of 22 that have no magnetic order. Its competing phases and elements may have used any of our builds. Put on one zero, their energies agreed within 0.13 meV per atom in nine of ten, but about one magnetic run in fifty ended in another state."}, "notes": ["The moments are spins alone, and a site's is that within a sphere whose radius is about 0.4 of its atom's shortest bond.", "The values with spin–orbit coupling rest on a further run, with no atom moved and the spins started along c. All the others leave it out."], "caution": "Some of these results are doubtful; see the notes after them.", "values": {"magnetic_order": "ferromagnetic", "kind_of_order_is_decided_in_this_method": false, "net_moment_μB_per_formula_unit": 0.46, "magnetisation_T": 0.048, "site_moments_μB": {"Hf": 0.04, "Ni": 0.08, "Ir": 0.04}, "spin_polarisation_at_fermi_level_percent": -5, "with_spin_orbit": {"net_spin_moment_μB_per_formula_unit": 0.0}, "without_it_on_the_same_k_points": {"net_spin_moment_μB_per_formula_unit": 0.5}, "list_of_orders": [{"order": "parallel spins", "energy_meV_per_magnetic_atom": -4.3}, {"order": "no moments", "energy_meV_per_magnetic_atom": 0}]}, "structure": {"cell": {"a": 6.424, "c": 5.456}, "sites": [["Hf", "8j", 0.3313, 0.8313, 0.25], ["Ni", "2a", 0, 0, 0], ["Ir", "2b", 0, 0, 0.5]], "relaxed_in": "r²SCAN", "starting_structure": "a calculated one, made by putting other elements into a structure from the Materials Project or the Crystallography Open Database and relaxing it with the learned potential PET-OMat"}, "ground_state": {"method": "r²SCAN", "program": "dft", "energy_above_hull_meV_per_atom": 44}, "notes_on_the_results": {"notes": ["By their coarse meshes of k-points, the list's energies can be several meV off.", "The polarisation is averaged over about 0.1 eV, and is negative since it favours the minority spin.", "The magnetic order is undecided, since the lowest states are too close to rank with confidence. One of them has no moments, and the values are for another. DFT often gives a metal weak moments that the real one lacks, so this one's may not be real.", "This is the lowest state found from eight collinear starts. The list's distances and energies, per Ni, are from rougher runs with fewer k-points, on the structure relaxed from parallel spins. With the full k-points, and relaxed only where that promised a gain, the best other state lies 2.9 meV per Ni higher. Most of the moment lies outside the spheres of the atoms that count as magnetic, so these energies aren't couplings between those atoms' spins.", "Its states at the Fermi level have no value with spin–orbit coupling, since the ground state and the further runs with it and without it don't all have the same net moment, which may or may not be the coupling's doing.", "The moments vanish in a run with spin–orbit coupling, so the magnetic order that is given may exist only without it."]}}